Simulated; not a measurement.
{"formula": "MgRh5Al6", "space_group": "Immm", "property": "relaxed structure and formation energy", "method": {"name": "r²SCAN", "program": "dft", "known_error": "On alloys and other crystals with few anions or none in our tests, it missed measured formation enthalpies by 0.05 eV per atom and volumes by 1.5% on average. Its competing phases and elements may have used any of our builds. Put on one zero, their energies agreed within 0.13 meV per atom in nine of ten, but about one magnetic run in fifty ended in another state."}, "notes": ["A learned potential took the relaxation's first steps, and DFT finished it. No distortion of lower symmetry was looked for, except any that an order of spins or orbitals brings, so the crystal may be unstable against one.", "The hull is built from a list of measured and predicted phases of these elements, in the same method. Most of those were relaxed by a learned potential and then loosely by DFT, which in a few left the potential's cell as it was.", "In our tests the cohesive energies of 22 transition metals missed by 0.4 eV per atom on average, and a compound carries its elements' errors in proportion.", "The states at the Fermi level are averaged over about 0.1 eV.", "A label such as Rh1 counts that element's sites, in the structure's order.", "The formation energy is relative to hcp Mg, fcc Rh and fcc Al.", "Our list of phases has no other structure of this formula, so none was compared."], "structure": {"cell": {"a": 4.266, "b": 6.011, "c": 12.852}, "sites": [["Mg", "2a", 0, 0, 0], ["Rh", "2d", 0.5, 0, 0.5], ["Rh", "4i", 0, 0, 0.3337], ["Rh", "4j", 0.5, 0, 0.1618], ["Al", "4h", 0, 0.2343, 0.5], ["Al", "8l", 0, 0.2587, 0.1732]], "relaxed_in": "r²SCAN", "before_relaxation": {"source": "a calculated one from the Alexandria database", "space_group": "Immm", "cell": {"a": 4.284, "b": 6.104, "c": 12.91}, "sites": [["Mg", "2a", 0, 0, 0], ["Rh", "2d", 0.5, 0, 0.5], ["Rh", "4i", 0, 0, 0.3327], ["Rh", "4j", 0.5, 0, 0.1601], ["Al", "4h", 0, 0.2334, 0.5], ["Al", "8l", 0, 0.2596, 0.1732]]}}, "values": {"formation_energy_eV_per_atom": -0.936, "energy_above_hull_meV_per_atom": 62, "cohesive_energy_eV_per_atom": 5.14, "band_gap_eV": 0.0, "states_at_fermi_level_per_eV_per_atom": 0.3, "unenhanced_sommerfeld_coefficient_mJ_per_K2_per_mol_of_atoms": 0.7, "density_g_per_cm3": 7.06, "volume_Å3_per_atom": 13.73, "magnetic_order": "none", "dimensions_of_bonding": 3, "is_polar": false, "nearest_neighbours_Å": {"Rh–Al": 2.56, "Mg–Al": 2.66}, "neighbours": {"Mg": "8 Al (4 at 2.66 and 4 at 2.72 Å) and 6 Rh (4 at 2.98 and 2 at 3.01 Å)", "Rh1": "8 Al (4 at 2.56 and 4 at 2.66 Å), 2 Mg at 3.01 Å and 4 Rh at 3.02 Å", "Rh2": "8 Al (2 at 2.56 and 6 at 2.58 Å) and 6 Rh (2 at 3.01, 2 at 3.02 and 2 at 3.07 Å)", "Rh3": "8 Al (2 at 2.57, 2 at 2.62 and 4 at 2.64 Å), 2 Mg at 2.98 Å and 4 Rh (2 at 3.01 and 2 at 3.07 Å)", "Al1": "6 Rh (4 at 2.56 and 2 at 2.62 Å), 2 Mg at 2.66 Å and 5 Al (1 at 2.82 and 4 at 3.08 Å)", "Al2": "7 Rh at 2.57 to 2.66 Å, 1 Mg at 2.72 Å and 6 Al at 2.90 to 3.11 Å"}, "lowest_mixture_of_other_formulas": [{"formula": "RhAl", "space_group": "Pm-3m", "share_of_atoms": 0.722, "formation_energy_eV_per_atom": -1.167, "structure_is_from": "the Materials Project"}, {"formula": "Rh2Al5", "space_group": "P6_3/mmc", "share_of_atoms": 0.194, "formation_energy_eV_per_atom": -0.797, "structure_is_from": "the Materials Project"}, {"formula": "Mg", "share_of_atoms": 0.083}], "energy_above_that_mixture_meV_per_atom": 62}, "notes_on_the_results": {"notes": ["No lower state came from starting with parallel spins."]}, "run_times": {"relaxation_and_ground_state": ["The learned potential PET-MAD, first guess at the structure, which DFT may not use (12 atoms): 11 s on 4 vCPUs (AMD EPYC).", "r²SCAN single point, 5 runs (12 atoms): from 9 s (192 k-points, light settings) to 22 s (540 k-points) on 4 vCPUs, summing to 75 s.", "r²SCAN relaxation, 2 runs (12 atoms): 7 s (540 k-points, 4 steps) and 8 s (240 k-points, 5 steps) on 16 vCPUs (AMD EPYC).", "r²SCAN single point with band energies (12 atoms, 243 k-points, bands at 210 k-points): 9 s on 16 vCPUs (AMD EPYC).", "Together these used 12 vCPU-minutes."]}}